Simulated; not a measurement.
{"formula": "VIr", "space_group": "Cmmm", "property": "relaxed structure and ground state", "method": {"name": "r²SCAN+D4", "program": "dft", "in_general": "The crystal is relaxed with density functional theory in a plane-wave PAW code, using r²SCAN+D4, with spin. That is r²SCAN, a meta-GGA functional, with the D4 correction for dispersion forces. DFT starts from a learned potential's guess (PET-MAD or PET-OMat) where that lies near the starting structure, and from the starting structure too where the guess goes far. A few collinear magnetic orders are tried wherever a moment survives, and the relaxation keeps the starting symmetry unless such an order lowers it. All this is at 0 K, for perfectly ordered crystals, without zero-point energy, spin–orbit coupling or a Hubbard U. D4 adds an attraction between pairs of atoms, whose strength goes by their elements, their numbers of neighbours and their estimated charges, and a term for triples. For many elements the pairs' strength can change abruptly with the number of neighbours, which put steps of up to 40 meV per atom in the energies of their measured crystals as we scaled the cells. Such steps turned up with Be, Na, Mg, K, Ca, Cr, Mn, Fe, Co, Ni, Rb, Sr, Tc, Ru, Pd, In, Sn, Cs, Ba, Eu, Re, Os, Tl and Pb, though seldom with some of them. Smaller ones, of up to about 7 meV per atom, also turned up with some of the other elements, most often Mo and W."}, "structure": {"cell": {"a": 5.73, "b": 6.706, "c": 2.804}, "sites": [["V", "4g", 0.203, 0, 0], ["Ir", "4j", 0, 0.2833, 0.5]], "relaxed_in": "r²SCAN+D4", "starting_structure": "a measured one from the Crystallography Open Database", "before_relaxation": {"space_group": "Cmmm", "cell": {"a": 5.791, "b": 6.756, "c": 2.796}, "sites": [["V", "4g", 0.22, 0, 0], ["Ir", "4j", 0, 0.28, 0.5]]}}, "values": {"volume_Å3_per_atom": 13.47, "density_g_per_cm3": 14.99, "formation_energy_eV_per_atom": -0.617, "band_gap_eV": 0.0, "magnetic_order": "none"}, "measured": ["Measured at an unlisted temperature: a = 5.791 Å, b = 6.756 Å and c = 2.796 Å (Giessen and Grant, Acta Crystallographica 18, 1080, 1965; COD 2310206). The relaxed volume is 1.5% smaller. In the measured cell, the relaxed fractional coordinates put every atom within 0.10 Å of its measured place."], "notes_on_the_results": {"notes": ["Relaxed VIr: space group Cmmm, 4 atoms in the primitive cell, 13.47 Å³ per atom, 14.99 g/cm³", "Neighbours: V has 3 V (1 at 2.33 and 2 at 2.80 Å) and 8 Ir (4 at 2.63 and 4 at 2.64 Å). Ir has 8 V (4 at 2.63 and 4 at 2.64 Å) and 5 Ir (2 at 2.80, 2 at 2.90 and 1 at 2.91 Å).", "Formation energy: −0.617 eV per atom, from bcc V (space group Im-3m) and fcc Ir (space group Fm-3m).", "Magnetism: no moments. No lower state came from starting with parallel or opposed spins.", "Band gap (r²SCAN+D4): none, so it is a metal. The density of states at the Fermi level, averaged over about 0.1 eV, is 0.44 per eV per atom."]}, "run_times": {"this_calculation": ["r²SCAN+D4 single point, 11 runs: from 4 s (4 atoms, 576 k-points, light settings) to 39 s (8 atoms, 288 k-points, spin-polarised, light settings) on 4 vCPUs (AMD EPYC), summing to 2.4 min.", "r²SCAN+D4 relaxation (4 atoms, 686 k-points, 7 steps): 16 s on 4 vCPUs (AMD EPYC).", "r²SCAN+D4 relaxation (4 atoms, 4,056 k-points, 6 steps): 12 s on 16 vCPUs (Intel Xeon).", "r²SCAN+D4 single point with band energies (4 atoms, 784 k-points, bands at 611 k-points): 13 s on 4 vCPUs (AMD EPYC).", "Together these used 15 vCPU-minutes."]}}